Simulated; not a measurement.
{"formula": "CaZn2Ti8O19", "space_group": "P1", "property": "relaxed structure and formation energy", "method": {"name": "r²SCAN", "program": "dft", "known_error": "On oxides and halides in our tests, it missed measured formation enthalpies by 0.07 eV per atom and volumes by 1% on average. Its competing phases and elements may have used any of our builds. Put on one zero, their energies agreed within 0.13 meV per atom in nine of ten, but about one magnetic run in fifty ended in another state."}, "notes": ["The hull is built from a list of measured and predicted phases of these elements, in the same method. Most of those were relaxed by a learned potential and then loosely by DFT, which in a few left the potential's cell as it was.", "In our tests the cohesive energies of 22 transition metals missed by 0.4 eV per atom on average, and a compound carries its elements' errors in proportion.", "A label such as Ca1 counts that element's sites, in the structure's order.", "The formation energy is relative to fcc Ca, hcp Zn, ω-Ti (lower in r²SCAN than its usual form) and O₂ molecules.", "Our list of phases has no other structure of this formula, so none was compared.", "The relaxed crystal is itself among the listed phases, one from the Materials Project.", "In a wide-gap oxide of Ti, V, Nb, Ta, Mo or W, the gap in r²SCAN is typically 0 to 15% below the measured edge of absorption, by our tests."], "values": {"formation_energy_eV_per_atom": -3.118, "energy_above_hull_meV_per_atom": 12, "cohesive_energy_eV_per_atom": 6.33, "band_gap_eV": 3.05, "gap_is_direct": false, "least_direct_gap_eV": 3.06, "density_g_per_cm3": 4.37, "volume_Å3_per_atom": 10.86, "magnetic_order": "none", "dimensions_of_bonding": 3, "is_polar": true, "nearest_neighbours_Å": {"Ti–O": 1.83, "Zn–O": 1.96, "Ca–O": 2.3}, "neighbours": {"Ca1": "12 O at 2.46 to 3.14 Å [CaO₁₂ cuboctahedron]", "Ca2": "6 O (1 at 2.30, 4 at 2.31 and 1 at 2.32 Å) [CaO₆ octahedron, angles 85 to 94°]", "Zn1 and Zn4": "6 O at 2.01 to 2.21 Å [ZnO₆ octahedron, angles 78 to 106°]", "Zn2 and Zn3": "4 O at 1.96 to 2.01 Å [ZnO₄ tetrahedron, angles 104 to 113°]", "Ti1, Ti2, Ti3, Ti4, Ti5, Ti6, Ti7, Ti8, Ti9, Ti10, Ti11, Ti12, Ti13, Ti14, Ti15 and Ti16": "6 O at 1.83 to 2.24 Å [TiO₆ octahedron, uneven bonds, angles 76 to 104°]", "O1 and O31": "2 Ti at 1.85 to 2.00 Å, 1 Zn at 2.04 to 2.21 Å and 1 Ca at 2.97 to 3.14 Å", "O2, O9, O10, O27, O29 and O35": "3 Ti at 1.92 to 2.12 Å and 1 Ca at 2.64 to 2.95 Å", "O3, O12, O32 and O37": "2 Ti at 1.85 to 1.94 Å and 1 Zn at 2.01 to 2.14 Å", "O4": "1 Zn at 1.96 Å and 3 Ti (2 at 1.99 and 1 at 2.24 Å)", "O5 and O38": "2 Ti at 1.83 to 1.95 Å and 1 Zn at 2.02 to 2.03 Å", "O6": "3 Ti (1 at 1.94, 1 at 1.96 and 1 at 2.19 Å) and 1 Ca at 2.47 Å", "O7 and O30": "2 Ti at 1.95 to 2.04 Å and 2 Zn at 2.01 to 2.14 Å", "O8": "2 Ti at 1.85 and 2.09 Å, 1 Zn at 2.07 Å and 1 Ca at 2.46 Å", "O11, O13, O14, O23, O24 and O26": "2 Ti at 1.84 to 1.90 Å (103 to 105° apart) and 1 Ca at 2.30 to 2.32 Å", "O15, O18, O20, O22 and O33": "1 Zn at 1.96 Å and 3 Ti at 1.96 to 2.20 Å", "O16, O17, O19, O21, O25 and O34": "3 Ti at 1.88 to 2.13 Å", "O28": "3 Ti (1 at 1.91, 1 at 1.96 and 1 at 2.10 Å) and 1 Ca at 3.13 Å", "O36": "2 Ti at 1.88 and 1.96 Å (126° apart), 1 Zn at 2.19 Å and 1 Ca at 2.55 Å"}, "shortest_distances_of_other_pairs_Å": {"Zn–Ti": 2.92, "Ti–Ti": 2.93, "Ca–Ti": 3.23, "Zn–Zn": 3.52, "Ca–Zn": 3.62}, "lowest_mixture_of_other_formulas": [{"formula": "Zn2Ti3O8", "space_group": "P4_332", "share_of_atoms": 0.433, "formation_energy_eV_per_atom": -2.822, "structure_is_from": "the Materials Project"}, {"formula": "TiO2", "space_group": "I4_1/amd", "share_of_atoms": 0.3, "formation_energy_eV_per_atom": -3.326, "structure_is_from": "the Materials Project"}, {"formula": "CaTi2O5", "space_group": "Pbam", "share_of_atoms": 0.267, "formation_energy_eV_per_atom": -3.408, "structure_is_by_analogy": true}], "energy_above_that_mixture_meV_per_atom": 12}, "structure": {"cell": {"a": 9.198, "b": 9.218, "c": 9.22, "alpha": 68.43, "beta": 68.47, "gamma": 68.54}, "sites": [["Ca", "1a", 0.0214, 0.0212, 0.0043], ["Ca", "1a", 0.4948, 0.5029, 0.5041], ["Zn", "1a", 0.1279, 0.0126, 0.349], ["Zn", "1a", 0.3078, 0.3087, 0.3108], ["Zn", "1a", 0.688, 0.6895, 0.6941], ["Zn", "1a", 0.9843, 0.6532, 0.8707], ["Ti", "1a", 0.01, 0.3563, 0.1354], ["Ti", "1a", 0.0739, 0.6456, 0.4805], ["Ti", "1a", 0.1495, 0.3123, 0.715], ["Ti", "1a", 0.2712, 0.8506, 0.7001], ["Ti", "1a", 0.2958, 0.7227, 0.1546], ["Ti", "1a", 0.3441, 0.1343, 0.0215], ["Ti", "1a", 0.35, 0.5282, 0.927], ["Ti", "1a", 0.4698, 0.0751, 0.6487], ["Ti", "1a", 0.5141, 0.9208, 0.3674], ["Ti", "1a", 0.6383, 0.4721, 0.0826], ["Ti", "1a", 0.6522, 0.8651, 0.9869], ["Ti", "1a", 0.6971, 0.2791, 0.8544], ["Ti", "1a", 0.717, 0.1509, 0.3103], ["Ti", "1a", 0.8433, 0.711, 0.2836], ["Ti", "1a", 0.8732, 0.9822, 0.6533], ["Ti", "1a", 0.9157, 0.3588, 0.5295], ["O", "1a", 0.053, 0.8638, 0.7607], ["O", "1a", 0.0653, 0.7164, 0.2428], ["O", "1a", 0.0824, 0.5347, 0.6975], ["O", "1a", 0.1338, 0.385, 0.4883], ["O", "1a", 0.1429, 0.5052, 0.0011], ["O", "1a", 0.1525, 0.2361, 0.9424], ["O", "1a", 0.2141, 0.2167, 0.2092], ["O", "1a", 0.2374, 0.9418, 0.1369], ["O", "1a", 0.2407, 0.0655, 0.722], ["O", "1a", 0.2811, 0.7565, 0.936], ["O", "1a", 0.2903, 0.6387, 0.3753], ["O", "1a", 0.3009, 0.9157, 0.4676], ["O", "1a", 0.3593, 0.6264, 0.7114], ["O", "1a", 0.3729, 0.2934, 0.6334], ["O", "1a", 0.3881, 0.4858, 0.14], ["O", "1a", 0.4566, 0.2978, 0.9243], ["O", "1a", 0.4813, 0.0139, 0.8636], ["O", "1a", 0.4825, 0.135, 0.3925], ["O", "1a", 0.5093, 0.9885, 0.1431], ["O", "1a", 0.5129, 0.864, 0.6138], ["O", "1a", 0.5407, 0.7004, 0.0807], ["O", "1a", 0.6094, 0.5124, 0.8677], ["O", "1a", 0.6228, 0.7073, 0.372], ["O", "1a", 0.6273, 0.3724, 0.3], ["O", "1a", 0.6974, 0.0805, 0.5434], ["O", "1a", 0.7004, 0.3711, 0.632], ["O", "1a", 0.7069, 0.2401, 0.0724], ["O", "1a", 0.7553, 0.0598, 0.8478], ["O", "1a", 0.7584, 0.932, 0.2915], ["O", "1a", 0.7721, 0.796, 0.7899], ["O", "1a", 0.8347, 0.7693, 0.0679], ["O", "1a", 0.8544, 0.4768, 0.0198], ["O", "1a", 0.861, 0.6111, 0.5167], ["O", "1a", 0.9174, 0.4585, 0.3034], ["O", "1a", 0.9294, 0.2824, 0.7657], ["O", "1a", 0.9348, 0.1595, 0.2285], ["O", "1a", 0.976, 0.1462, 0.5221], ["O", "1a", 0.9977, 0.8526, 0.5]], "relaxed_in": "r²SCAN", "before_relaxation": {"source": "a calculated one from the Materials Project", "space_group": "P1", "cell": {"a": 9.286, "b": 9.305, "c": 9.309, "alpha": 68.49, "beta": 68.52, "gamma": 68.58}, "sites": [["Ca", "1a", 0, 0, 0], ["Ca", "1a", 0.4937, 0.5021, 0.5043], ["Zn", "1a", 0.1281, 0.0127, 0.35], ["Zn", "1a", 0.3067, 0.3092, 0.3105], ["Zn", "1a", 0.6872, 0.6906, 0.6951], ["Zn", "1a", 0.9845, 0.6532, 0.87], ["Ti", "1a", 0.0091, 0.3537, 0.1346], ["Ti", "1a", 0.074, 0.643, 0.482], ["Ti", "1a", 0.1457, 0.3085, 0.7196], ["Ti", "1a", 0.2733, 0.8505, 0.6984], ["Ti", "1a", 0.2929, 0.7247, 0.1539], ["Ti", "1a", 0.3418, 0.1328, 0.0209], ["Ti", "1a", 0.3487, 0.5283, 0.9273], ["Ti", "1a", 0.4683, 0.0782, 0.6475], ["Ti", "1a", 0.5163, 0.9208, 0.3672], ["Ti", "1a", 0.6364, 0.4721, 0.0844], ["Ti", "1a", 0.6507, 0.866, 0.9886], ["Ti", "1a", 0.6922, 0.2815, 0.8541], ["Ti", "1a", 0.7176, 0.1496, 0.3076], ["Ti", "1a", 0.8442, 0.7039, 0.2861], ["Ti", "1a", 0.8697, 0.9827, 0.6527], ["Ti", "1a", 0.9156, 0.357, 0.5311], ["O", "1a", 0.0542, 0.8655, 0.7626], ["O", "1a", 0.0637, 0.7172, 0.2415], ["O", "1a", 0.0812, 0.5332, 0.6979], ["O", "1a", 0.1325, 0.3846, 0.4893], ["O", "1a", 0.1437, 0.5038, 0.0005], ["O", "1a", 0.151, 0.2346, 0.9435], ["O", "1a", 0.2148, 0.2168, 0.2077], ["O", "1a", 0.2391, 0.9404, 0.1378], ["O", "1a", 0.2415, 0.0663, 0.7193], ["O", "1a", 0.2801, 0.7566, 0.9367], ["O", "1a", 0.2891, 0.637, 0.3754], ["O", "1a", 0.3032, 0.9152, 0.467], ["O", "1a", 0.3602, 0.6265, 0.7115], ["O", "1a", 0.3708, 0.2943, 0.6363], ["O", "1a", 0.389, 0.4862, 0.139], ["O", "1a", 0.4564, 0.2972, 0.9242], ["O", "1a", 0.4822, 0.0145, 0.8633], ["O", "1a", 0.4825, 0.1356, 0.3933], ["O", "1a", 0.5094, 0.9884, 0.1434], ["O", "1a", 0.5137, 0.865, 0.6122], ["O", "1a", 0.5418, 0.7005, 0.0807], ["O", "1a", 0.6095, 0.5118, 0.8678], ["O", "1a", 0.6229, 0.7064, 0.3708], ["O", "1a", 0.6264, 0.3724, 0.2999], ["O", "1a", 0.6976, 0.0805, 0.5436], ["O", "1a", 0.6993, 0.3691, 0.6318], ["O", "1a", 0.7071, 0.2397, 0.0724], ["O", "1a", 0.7592, 0.0594, 0.8499], ["O", "1a", 0.7587, 0.9321, 0.2904], ["O", "1a", 0.7714, 0.7974, 0.7909], ["O", "1a", 0.8361, 0.7734, 0.0677], ["O", "1a", 0.8535, 0.4766, 0.0214], ["O", "1a", 0.8598, 0.611, 0.5165], ["O", "1a", 0.9177, 0.4582, 0.3033], ["O", "1a", 0.9278, 0.2847, 0.7646], ["O", "1a", 0.9335, 0.16, 0.2311], ["O", "1a", 0.9761, 0.1451, 0.5246], ["O", "1a", 0.9977, 0.8504, 0.5035]]}}, "notes_on_the_results": {"notes": ["DFT reaches this structure both by itself and after a learned potential has taken the relaxation's first steps. No distortion of lower symmetry was looked for, except any that an order of spins or orbitals brings, so the crystal may be unstable against one.", "Through its 12 O, Ca1 shares faces with 6 Ti, edges with 2 Zn and 4 Ti, and corners with 6 Ti. Through its 6 O, Ca2 shares corners with 12 Ti. Through their 6 O, Zn1 and Zn4 each share edges with 1 Ca and 3 Ti, and corners with 1 Zn (Zn–O–Zn 116 to 119°) and 6 Ti. Through their 4 O, Zn2 and Zn3 each share corners with 1 Zn (Zn–O–Zn 116 to 119°) and 11 Ti. Through its 6 O, each Ti shares a face with 0 to 1 Ca, edges with 0 to 1 Ca, 0 to 2 Zn and 1 to 4 Ti, and corners with 0 to 2 Ca, 1 to 4 Zn and 1 to 6 Ti (Ti–O–Ti 123 to 168°).", "The TiO₂ in the mixture lies 14 meV per atom below its usual form, which is in space group P4_2/mnm (COD 9001681).", "No moments survive from a start with parallel spins.", "The band gap is indirect, from the zone-boundary point k = (0.5, 0, 0) to the zone-boundary point k = (0.5, 0, 0.5). The least direct gap lies at the zone-boundary point k = (0.5, 0, 0.5). Here k is in the reciprocal axes of the conventional cell."]}, "run_times": {"relaxation_and_ground_state": ["The learned potential PET-MAD, first guess at the structure, which DFT may not use (60 atoms): 17 s on 4 vCPUs (Intel Xeon).", "r²SCAN single point, 3 runs (60 atoms): from 32 s (60 k-points) to 85 s (3×3×3 k-mesh, spin-polarised) on 16 vCPUs, summing to 2.5 min.", "r²SCAN relaxation, 2 runs (60 atoms, 6 steps): 37 s (12 k-points) and 43 s (3×3×3 k-mesh) on 16 vCPUs.", "r²SCAN single point with band energies, 2 runs (60 atoms, 3×3×3 k-mesh): 56 s (bands at 70 k-points) and 67 s (bands at 67 k-points) on 16 vCPUs (AMD EPYC).", "Together these used 96 vCPU-minutes."]}}